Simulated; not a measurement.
{"series": "XPS lines: F on the dangling bonds in a stack of SiO₂ on the polar faces of 4H-SiC", "what_changes": "the site. The atom with the hole differs too, as each member says", "about": "These values are gathered from the members' own records, and the series may have further members that aren't given here. A pair of members is compared in the methods that have both. The methods disagree on it if two put it in opposite orders, each by more than any stated margin, and it's otherwise too close to tell if one is within that margin. Signs are counted likewise. A percentage is null where the mean size is within the margin. Agreement between methods doesn't show that they're right.", "quantities": [{"quantity": "the change that the defect makes in an atom's C 1s binding energy, in eV, with the defect in charge 0", "methods_and_checks": ["XPS binding energies by ΔSCF in VASP 6.6.1, with plane waves to 420 eV and PAW potentials, in the screened hybrid HSE06, the meta-GGA r²SCAN and the GGA PBEsol, each self-consistent. A binding energy is the total energy with one core electron taken from one atom, less the ground state's, with the atoms held. The valence electrons relax about the hole. The hole is spherical and has no spin, and the other core electrons are frozen, so there are no multiplets, spin–orbit splittings, satellites or widths. The structures were relaxed beforehand in our DFT code's HSE06. The runs have the one k-point (¼, ¼, ¼). The electron leaves the cell, and the hole's periodic images are removed by this study's own solution of Komsa and Pasquarello's model, with the layers' calculated optical permittivities. That leaves a lone hole at its nearest interface, with the thick layer on each side going on for ever, and with any layer of under 8.5 Å between them as it is. No layer has free carriers. The defect has the lowest form that a search found near its site, from starts that were built by rule or proposed by learned potentials. It's named as it was built, and its bonds show what it became. Only a few of the added and near atoms have a hole. Most near ones were picked for a bond to an added atom or for the largest change of their potential in our DFT code, so they aren't typical. Each charge has the spin that a search for lower electronic states found in our DFT code, and keeps it with the hole. Of the charges that stayed at the defect, those given are up to three that HSE06 has lowest as the Fermi level crosses the gap of 4H-SiC, with the one at its top, and the neutral one of a bare O vacancy. None under −4 was tried, and those over +4 only for some impurities and added protons. The defect's own images are removed by that model too, with static permittivities, and its cell is lined up with the clean stack at the far atoms. Each binding energy is calculated as a difference from the same line in a gas, and put on an absolute scale by the measured C 1s at 290.91 eV in CH₄ (as given in Huang, J. Chem. Theory Comput., 20, 7990, 2024). A shift uses no measured value. The valence edge of 4H-SiC is its bulk's, at the layer's middle in the clean stack, in each functional's own bands, and a crystal's includes spin–orbit coupling. Its distance from this cell's last filled level is our DFT code's, with r²SCAN's for PBEsol. A measurement from the Fermi level is higher by that level's height over the edge. Against measurements, this study's HSE06 values (r²SCAN's at metals) were off on average by 0.32 eV (28.4%) in 55 shifts of atoms at interfaces or defects (with the right sign in 50 of the 51 of 0.3 eV or more), 0.33 eV (12.1%) in 16 shifts between layers (with the right sign in 16 of the 16 of 0.3 eV or more) and 0.42 eV (42% of a typical shift of 1 eV) in 38 lines counted from another element's or from a metal's Fermi level. Our marks are 25% with nine right signs in ten for each of the first two groups, and 0.5 eV for the third. By those, the first misses. Without GeO₂'s values, whose miss led us to change Ge's PAW file, the first group was 0.29 eV (26.6%) off, and the first misses. 49 more measured values have no calculated one. A measured peak's assignment to a bonding is itself often inferred, and some were measured on another shell, as Ga's and Ge's 3d. As a test of the frozen core, HSE06's shifts between gas molecules were set against all-electron ΔSCF in PySCF: C 1s was, on average over 6 shifts, 0.09 eV (2%) off, mostly too large. Each value is one atom's, in one small model, and atoms of one bonding differ by a few tenths of an eV in a glass. The core is frozen but for the hole."], "members": [{"member": "a dangling bond on C, backed by three Si (a C adatom over a second-layer C), with F (built at H182), 1.1 Å into the amorphous SiO₂ from interface 1: C181, bonded to the added F, with bonds to three Si and one F", "HSE06": 2.04, "r²SCAN": 2.03, "PBEsol": 2.01}, {"member": "a dangling bond on C, backed by three Si, with F (built at H186), 0.2 Å into the 4H-SiC from interface 2: C12, bonded to the added F, with bonds to three Si and one F", "HSE06": 1.98, "r²SCAN": 1.93, "PBEsol": 1.9}], "agreement": {"margin": 0.1, "all methods": {"on_each_member's_sign": {"agree": 2, "disagree": 0}, "on_each_pair's_order": {"agree": 0, "disagree": 0, "too_close_to_tell": 1}}, "r²SCAN against HSE06": {"on_each_member's_sign": {"agree": 2, "disagree": 0}, "on_each_pair's_order": {"agree": 0, "disagree": 0, "too_close_to_tell": 1}, "mean_difference": -0.03, "mean_absolute_difference_as_percent_of_the_mean_size": 1.5, "mean_absolute_difference_in_changes_between_members_as_percent_of_their_mean_size": null}, "PBEsol against HSE06": {"on_each_member's_sign": {"agree": 2, "disagree": 0}, "on_each_pair's_order": {"agree": 0, "disagree": 0, "too_close_to_tell": 1}, "mean_difference": -0.055, "mean_absolute_difference_as_percent_of_the_mean_size": 2.7, "mean_absolute_difference_in_changes_between_members_as_percent_of_their_mean_size": null}}}, {"quantity": "the added atom's F 1s binding energy from the valence edge of 4H-SiC, in eV, with the defect in charge 0", "methods_and_checks": ["XPS binding energies by ΔSCF in VASP 6.6.1, with plane waves to 420 eV and PAW potentials, in the screened hybrid HSE06, the meta-GGA r²SCAN and the GGA PBEsol, each self-consistent. A binding energy is the total energy with one core electron taken from one atom, less the ground state's, with the atoms held. The valence electrons relax about the hole. The hole is spherical and has no spin, and the other core electrons are frozen, so there are no multiplets, spin–orbit splittings, satellites or widths. The structures were relaxed beforehand in our DFT code's HSE06. The runs have the one k-point (¼, ¼, ¼). The electron leaves the cell, and the hole's periodic images are removed by this study's own solution of Komsa and Pasquarello's model, with the layers' calculated optical permittivities. That leaves a lone hole at its nearest interface, with the thick layer on each side going on for ever, and with any layer of under 8.5 Å between them as it is. No layer has free carriers. The defect has the lowest form that a search found near its site, from starts that were built by rule or proposed by learned potentials. It's named as it was built, and its bonds show what it became. Only a few of the added and near atoms have a hole. Most near ones were picked for a bond to an added atom or for the largest change of their potential in our DFT code, so they aren't typical. Each charge has the spin that a search for lower electronic states found in our DFT code, and keeps it with the hole. Of the charges that stayed at the defect, those given are up to three that HSE06 has lowest as the Fermi level crosses the gap of 4H-SiC, with the one at its top, and the neutral one of a bare O vacancy. None under −4 was tried, and those over +4 only for some impurities and added protons. The defect's own images are removed by that model too, with static permittivities, and its cell is lined up with the clean stack at the far atoms. Each binding energy is calculated as a difference from the same line in a gas, and put on an absolute scale by the measured F 1s at 694.23 eV in HF (as given in Huang, J. Chem. Theory Comput., 20, 7990, 2024). A shift uses no measured value. The valence edge of 4H-SiC is its bulk's, at the layer's middle in the clean stack, in each functional's own bands, and a crystal's includes spin–orbit coupling. Its distance from this cell's last filled level is our DFT code's, with r²SCAN's for PBEsol. A measurement from the Fermi level is higher by that level's height over the edge. Against measurements, this study's HSE06 values (r²SCAN's at metals) were off on average by 0.32 eV (28.4%) in 55 shifts of atoms at interfaces or defects (with the right sign in 50 of the 51 of 0.3 eV or more), 0.33 eV (12.1%) in 16 shifts between layers (with the right sign in 16 of the 16 of 0.3 eV or more) and 0.42 eV (42% of a typical shift of 1 eV) in 38 lines counted from another element's or from a metal's Fermi level. Our marks are 25% with nine right signs in ten for each of the first two groups, and 0.5 eV for the third. By those, the first misses. Without GeO₂'s values, whose miss led us to change Ge's PAW file, the first group was 0.29 eV (26.6%) off, and the first misses. 49 more measured values have no calculated one. A measured peak's assignment to a bonding is itself often inferred, and some were measured on another shell, as Ga's and Ge's 3d. As a test of the frozen core, HSE06's shifts between gas molecules were set against all-electron ΔSCF in PySCF: F 1s was, on average over 9 shifts, 0.05 eV (3%) off, mostly too large. Each value is one atom's, in one small model, and atoms of one bonding differ by a few tenths of an eV in a glass. The core is frozen but for the hole."], "members": [{"member": "a dangling bond on C, backed by three Si (a C adatom over a second-layer C), with F (built at H182), 1.1 Å into the amorphous SiO₂ from interface 1: F283, added, with bonds to one C", "HSE06": 684.05, "r²SCAN": 684.54, "PBEsol": 684.82}, {"member": "a dangling bond on C, backed by three Si, with F (built at H186), 0.2 Å into the 4H-SiC from interface 2: F283, added, with bonds to one C", "HSE06": 684.18, "r²SCAN": 684.67, "PBEsol": 684.91}, {"member": "a dangling bond on Si, backed by three C, with F (built at H183), 0.1 Å into the 4H-SiC from interface 1: F283, added, with bonds to one Si", "HSE06": 684.0, "r²SCAN": 684.56, "PBEsol": 684.68}], "agreement": {"margin": 0.1, "all methods": {"on_each_member's_sign": {"agree": 3, "disagree": 0}, "on_each_pair's_order": {"agree": 1, "disagree": 0, "too_close_to_tell": 2}}, "r²SCAN against HSE06": {"on_each_member's_sign": {"agree": 3, "disagree": 0}, "on_each_pair's_order": {"agree": 2, "disagree": 0, "too_close_to_tell": 1}, "mean_difference": 0.513, "mean_absolute_difference_as_percent_of_the_mean_size": 0.1, "mean_absolute_difference_in_changes_between_members_as_percent_of_their_mean_size": 38.9}, "PBEsol against HSE06": {"on_each_member's_sign": {"agree": 3, "disagree": 0}, "on_each_pair's_order": {"agree": 1, "disagree": 0, "too_close_to_tell": 2}, "mean_difference": 0.727, "mean_absolute_difference_as_percent_of_the_mean_size": 0.1, "mean_absolute_difference_in_changes_between_members_as_percent_of_their_mean_size": 50.0}}}, {"quantity": "the change that the defect makes in an atom's O 1s binding energy, in eV, with the defect in charge 0", "methods_and_checks": ["XPS binding energies by ΔSCF in VASP 6.6.1, with plane waves to 420 eV and PAW potentials, in the screened hybrid HSE06, the meta-GGA r²SCAN and the GGA PBEsol, each self-consistent. A binding energy is the total energy with one core electron taken from one atom, less the ground state's, with the atoms held. The valence electrons relax about the hole. The hole is spherical and has no spin, and the other core electrons are frozen, so there are no multiplets, spin–orbit splittings, satellites or widths. The structures were relaxed beforehand in our DFT code's HSE06. The runs have the one k-point (¼, ¼, ¼). The electron leaves the cell, and the hole's periodic images are removed by this study's own solution of Komsa and Pasquarello's model, with the layers' calculated optical permittivities. That leaves a lone hole at its nearest interface, with the thick layer on each side going on for ever, and with any layer of under 8.5 Å between them as it is. No layer has free carriers. The defect has the lowest form that a search found near its site, from starts that were built by rule or proposed by learned potentials. It's named as it was built, and its bonds show what it became. Only a few of the added and near atoms have a hole. Most near ones were picked for a bond to an added atom or for the largest change of their potential in our DFT code, so they aren't typical. Each charge has the spin that a search for lower electronic states found in our DFT code, and keeps it with the hole. Of the charges that stayed at the defect, those given are up to three that HSE06 has lowest as the Fermi level crosses the gap of 4H-SiC, with the one at its top, and the neutral one of a bare O vacancy. None under −4 was tried, and those over +4 only for some impurities and added protons. The defect's own images are removed by that model too, with static permittivities, and its cell is lined up with the clean stack at the far atoms. Each binding energy is calculated as a difference from the same line in a gas, and put on an absolute scale by the measured O 1s at 539.9 eV in H₂O (as given in Huang, J. Chem. Theory Comput., 20, 7990, 2024). A shift uses no measured value. The valence edge of 4H-SiC is its bulk's, at the layer's middle in the clean stack, in each functional's own bands, and a crystal's includes spin–orbit coupling. Its distance from this cell's last filled level is our DFT code's, with r²SCAN's for PBEsol. A measurement from the Fermi level is higher by that level's height over the edge. Against measurements, this study's HSE06 values (r²SCAN's at metals) were off on average by 0.32 eV (28.4%) in 55 shifts of atoms at interfaces or defects (with the right sign in 50 of the 51 of 0.3 eV or more), 0.33 eV (12.1%) in 16 shifts between layers (with the right sign in 16 of the 16 of 0.3 eV or more) and 0.42 eV (42% of a typical shift of 1 eV) in 38 lines counted from another element's or from a metal's Fermi level. Our marks are 25% with nine right signs in ten for each of the first two groups, and 0.5 eV for the third. By those, the first misses. Without GeO₂'s values, whose miss led us to change Ge's PAW file, the first group was 0.29 eV (26.6%) off, and the first misses. 49 more measured values have no calculated one. A measured peak's assignment to a bonding is itself often inferred, and some were measured on another shell, as Ga's and Ge's 3d. Of the shifts in the first two groups, O's 12 were 0.50 eV (32.1%) off. As a test of the frozen core, HSE06's shifts between gas molecules were set against all-electron ΔSCF in PySCF: O 1s was, on average over 15 shifts, 0.02 eV (1%) off. Each value is one atom's, in one small model, and atoms of one bonding differ by a few tenths of an eV in a glass. The core is frozen but for the hole."], "members": [{"member": "a dangling bond on C, backed by three Si (a C adatom over a second-layer C), with F (built at H182), 1.1 Å into the amorphous SiO₂ from interface 1: O244, 3.1 Å from the defect's centre, with bonds to two Si", "HSE06": -0.23, "r²SCAN": -0.21, "PBEsol": -0.19}, {"member": "a dangling bond on C, backed by three Si, with F (built at H186), 0.2 Å into the 4H-SiC from interface 2: O237, 3.0 Å from the defect's centre, with bonds to two Si", "HSE06": -0.21, "r²SCAN": -0.21, "PBEsol": -0.2}, {"member": "a dangling bond on Si, backed by three C, with F (built at H183), 0.1 Å into the 4H-SiC from interface 1: O264, 2.9 Å from the defect's centre, with bonds to two Si", "HSE06": -0.18, "r²SCAN": -0.17, "PBEsol": -0.17}], "agreement": {"margin": 0.1, "all methods": {"on_each_member's_sign": {"agree": 3, "disagree": 0}, "on_each_pair's_order": {"agree": 0, "disagree": 0, "too_close_to_tell": 3}}, "r²SCAN against HSE06": {"on_each_member's_sign": {"agree": 3, "disagree": 0}, "on_each_pair's_order": {"agree": 0, "disagree": 0, "too_close_to_tell": 3}, "mean_difference": 0.01, "mean_absolute_difference_as_percent_of_the_mean_size": 4.8, "mean_absolute_difference_in_changes_between_members_as_percent_of_their_mean_size": null}, "PBEsol against HSE06": {"on_each_member's_sign": {"agree": 3, "disagree": 0}, "on_each_pair's_order": {"agree": 0, "disagree": 0, "too_close_to_tell": 3}, "mean_difference": 0.02, "mean_absolute_difference_as_percent_of_the_mean_size": 9.7, "mean_absolute_difference_in_changes_between_members_as_percent_of_their_mean_size": null}}}]}